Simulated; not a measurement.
{"formula": "Sr2AlVO6", "space_group": "Fm-3m", "property": "band gap under pressure", "method": {"name": "r²SCAN, from cells of slightly less and more volume with the shape and atoms relaxed, at 0 K", "program": "dft", "known_error": "In our tests of r²SCAN on nine mostly stiff crystals without moments, the gap's dE/d ln V was on average 1.0 eV from the measured one and its dE/dP 7 meV per GPa, though a soft crystal's error per GPa can be many times that."}, "notes": ["The remaining notes are on the crystal's structure and ground state.", "The gap in r²SCAN is typically 20 to 30% too narrow, by our tests."], "values": {"gap_slope_with_pressure_meV_per_GPa": 8.4, "gap_slope_with_log_volume_eV": -1.61, "least_direct_gap_slope_with_log_volume_eV": -1.78, "hydrostatic_bulk_modulus_GPa": 191}, "structure": {"cell": {"a": 7.591}, "sites": [["Sr", "8c", 0.25, 0.25, 0.25], ["Al", "4a", 0, 0, 0], ["V", "4b", 0.5, 0.5, 0.5], ["O", "24e", 0.252, 0, 0]], "relaxed_in": "r²SCAN", "starting_structure": "a calculated one from the Open Quantum Materials Database"}, "ground_state": {"method": "r²SCAN", "program": "dft", "energy_above_hull_meV_per_atom": 78, "band_gap_eV": 1.52, "magnetic_order": "none"}, "notes_on_the_results": {"notes": ["With 2% less and more volume (steps of 0.02 in ln V), and the shape and atoms relaxed, the pressure changes by +3.98 and −3.65 GPa, which is a bulk modulus of 191 GPa.", "The r²SCAN gap changes by +32 meV when squeezed and by −32 meV when stretched, so dE/d ln V is −1.61 eV and dE/dP is 8.4 meV per GPa.", "The least direct gap changes by +36 meV when squeezed and by −35 meV when stretched, so its dE/d ln V is −1.78 eV and its dE/dP is 9.3 meV per GPa."]}, "run_times": {"this_property": ["r²SCAN relaxation in a fixed cell, 3 runs (10 atoms, 7×7×7 k-mesh): from 9 s (1 step) to 19 s (3 steps) on 4 vCPUs (Intel Xeon), summing to 42 s.", "r²SCAN single point with band energies, 3 runs (10 atoms, 5×5×5 k-mesh, bands at 21 k-points): 5 to 8 s each on 4 vCPUs (Intel Xeon), summing to 18 s.", "Together these used 4.0 vCPU-minutes."]}}